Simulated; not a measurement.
{"formula": "Ga2Te2S", "space_group": "Imm2", "property": "Seebeck coefficient against doping and temperature", "of": {"carriers": "electrons"}, "method": {"name": "Boltzmann equation at a constant relaxation time, on r²SCAN's bands with spin–orbit coupling and without rVV10", "program": "The DFT code and BoltzTraP2 26.3.1", "known_error": "In our only tests with gaps over 1 eV in r²SCAN, on three oxides and TiCoSb, whose gaps reach 2.2 eV, it fell short of all 14 measured coefficients, typically by a third."}, "notes": ["BoltzTraP2 interpolated the bands from 473 k-points that symmetry leaves distinct, and misses further points near the edges by about 2 meV.", "Each mass is that of one parabolic band with as many electrons and the same conductivity or Seebeck coefficient.", "The values without an axis are for grains of all orientations side by side.", "While one sign of carrier conducts, the coefficient depends on how the relaxation time changes with energy, and not on its length. The second set of values has scattering in proportion to the density of states, which in doped crystals missed measurements by more, nearly always falling short, and sometimes had the wrong sign.", "Doping only moves the Fermi level in the static crystal's bands, which is crude at 10²¹ per cm³. Phonon drag and polarons are left out, and whether the crystal can be so doped or so heated isn't calculated.", "The remaining notes are on the crystal's structure and ground state.", "The gap in r²SCAN+rVV10 is typically 20 to 30% too narrow, by our tests.", "With spin–orbit coupling a gap in r²SCAN+rVV10 is usually too narrow, so it needn't be nearer the real one than the gap without."], "structure": {"cell": {"a": 4.109, "b": 11.98, "c": 5.752}, "sites": [["Ga", "4d", 0, 0.1501, 0], ["Te", "4d", 0, 0.3463, 0.2066], ["S", "2a", 0, 0, 0.2287]], "relaxed_in": "r²SCAN+rVV10", "starting_structure": "a calculated one, made by putting other elements into a structure from the Materials Project or the Crystallography Open Database and relaxing it with the learned potential PET-OMat"}, "values": {"net_doping_per_cm3": [1e+18, 1e+19, 1e+20, 1e+21], "seebeck_coefficient_microvolt_per_K": {"300 K": [-441, -249, -102, -54], "600 K": [-565, -370, -200, -98], "900 K": [-655, -458, -274, -133]}, "seebeck_coefficient_with_scattering_by_density_of_states_microvolt_per_K": {"300 K": [-376, -186, -51, -16], "600 K": [-473, -278, -106, -28], "900 K": [-540, -344, -160, -46]}, "seebeck_coefficient_by_axis_microvolt_per_K": {"a": {"300 K": [-439, -247, -97, -52], "600 K": [-558, -363, -193, -96], "900 K": [-648, -451, -268, -132]}, "b": {"300 K": [-447, -256, -107, -49], "600 K": [-568, -373, -198, -91], "900 K": [-651, -454, -268, -125]}, "c": {"300 K": [-420, -229, -91, -73], "600 K": [-573, -381, -230, -125], "900 K": [-694, -498, -318, -158]}}, "conductivity_over_relaxation_time_1e18_per_ohm_m_s": {"300 K": [0.078, 0.77, 7.1, 64], "600 K": [0.071, 0.71, 6.8, 61], "900 K": [0.066, 0.66, 6.4, 57]}, "conductivity_over_relaxation_time_by_axis_1e18_per_ohm_m_s": {"a": {"300 K": [0.082, 0.82, 7.3, 59], "600 K": [0.073, 0.72, 6.8, 56], "900 K": [0.065, 0.64, 6.2, 53]}, "b": {"300 K": [0.12, 1.2, 12, 100], "600 K": [0.12, 1.2, 11, 95], "900 K": [0.11, 1.1, 10, 88]}, "c": {"300 K": [0.029, 0.28, 2.1, 31], "600 K": [0.024, 0.24, 2.3, 31], "900 K": [0.025, 0.25, 2.5, 30]}}, "undoped_seebeck_coefficient_microvolt_per_K": {"900 K": -422}, "undoped_seebeck_coefficient_with_scattering_by_density_of_states_microvolt_per_K": {"900 K": -531}, "undoped_seebeck_coefficient_by_axis_microvolt_per_K": {"a": {"900 K": -316}, "b": {"900 K": -625}, "c": {"900 K": -60}}, "undoped_conductivity_over_relaxation_time_1e18_per_ohm_m_s": {"900 K": 0.0004}, "undoped_conductivity_over_relaxation_time_by_axis_1e18_per_ohm_m_s": {"a": {"900 K": 0.00042}, "b": {"900 K": 0.00058}, "c": {"900 K": 0.0002}}, "undoped_carriers_of_each_sign_per_cm3": {"900 K": 4200000000000000.0}, "fermi_level_above_the_conduction_band_bottom_eV": {"300 K": [-0.06, 0.0, 0.11, 0.33], "600 K": [-0.19, -0.07, 0.07, 0.31], "900 K": [-0.36, -0.18, 0.02, 0.28]}, "conductivity_mass_in_electron_masses": {"300 K": [0.36, 0.37, 0.4, 0.44], "600 K": [0.39, 0.4, 0.41, 0.46], "900 K": [0.43, 0.43, 0.44, 0.49]}, "seebeck_mass_in_electron_masses": {"300 K": [0.67, 0.68, 0.79, 1.8], "600 K": [0.87, 0.89, 1.0, 1.8], "900 K": [1.2, 1.2, 1.3, 1.7]}, "highest_power_factor_over_relaxation_time_1e10_W_per_m_K2_s": {"300 K": 19, "600 K": 59, "900 K": 100}, "doping_at_that_power_factor_per_cm3": {"300 K": 8e+20, "600 K": 1e+21, "900 K": 1e+21}, "seebeck_coefficient_at_that_power_factor_microvolt_per_K": {"300 K": -61, "600 K": -98, "900 K": -133}, "with_a_coefficient_of_at_least_100_microvolt_per_K": {"highest_power_factor_over_relaxation_time_1e10_W_per_m_K2_s": {"300 K": 7.4, "600 K": 59}, "doping_at_that_power_factor_per_cm3": {"300 K": 1e+20, "600 K": 1e+21}, "seebeck_coefficient_at_that_power_factor_microvolt_per_K": {"300 K": -100, "600 K": -100}}, "gap_of_these_bands_eV": 1.59}, "ground_state": {"method": "r²SCAN+rVV10", "program": "dft", "energy_above_hull_meV_per_atom": 35, "magnetic_order": "none"}, "notes_on_the_results": {"notes": ["The bands have a gap of 1.59 eV, against a gap of 1.75 eV without spin–orbit coupling.", "Within 0.3 eV of their bottom, the conduction bands have minima at a point near k = (0.01, 0.99, 0.27) (2 valleys), at a point near k = (0.4, 0, 0.38) (4 valleys, in one spin–orbit branch, 0.20 eV higher), at Γ (one valley, 0.23 eV higher), at a point near k = (0.41, 0.01, 0.4) (4 valleys, in one spin–orbit branch, 0.23 eV higher) and further off at other points. Here k is in the reciprocal axes of the conventional cell. Valleys with a barrier of under 15 meV between them count as one. Where the coupling parts the spins, a valley that is named for a point may lie beside it.", "The undoped values hang on the gap, and the coefficient above all on the assumption that electrons and holes have the same relaxation time. At 900 K they hold only for a perfect crystal, since a real one's defects can outnumber so few carriers. At 300 and 600 K the gap is too wide for the sums to give them.", "The highest power factor is sought among the dopings of 10¹⁷ to 10²¹ per cm³ that give the coefficient the carriers' own sign, and leave the Fermi level within 0.5 eV of the gap. At 600 and 900 K it is still rising at one of those limits. At 300 and 600 K its coefficient is under 100 μV/K in size, so the carriers' own conduction of heat would leave a poor thermoelectric."]}, "run_times": {"this_property": ["r²SCAN single point, 2 runs (5 atoms): 4 s (64 k-points) and 9 s (320 k-points) on 4 vCPUs (AMD EPYC).", "r²SCAN single point with band energies, 3 runs (5 atoms, 64 k-points): from 5 s (bands at 8 k-points) to 10 s (bands at 92 k-points) on 4 vCPUs (AMD EPYC), summing to 21 s.", "r²SCAN+SOC single point with band energies, 3 runs (5 atoms, 64 k-points): from 7 s (bands at 65 k-points) to 18 s (bands at 216 k-points) on 16 vCPUs (AMD EPYC), summing to 38 s.", "r²SCAN+SOC single point with band energies (5 atoms, 64 k-points, bands at 18 k-points): 14 s on 4 vCPUs (Intel Xeon).", "BoltzTraP2, band interpolation and Boltzmann transport (5 atoms, 12 bands, 473 irreducible k-points): 22 s on 4 vCPUs (AMD EPYC).", "BoltzTraP2, band interpolation and search for valleys (5 atoms, 12 bands, 473 irreducible k-points): 20 s on 4 vCPUs (AMD EPYC).", "Together these used 16 vCPU-minutes."]}}